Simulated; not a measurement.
{"subject": "Diffusion of one Mn adatom on monolayer MoSe₂", "series": ["Adatoms on monolayer MoSe₂, in which the adatom changes", "Mn adatoms on free-standing monolayers, in which the monolayer changes"], "substrate": "The cell has Mo₁₆Se₃₂ and one adatom, in 13.22 × 13.22 Å at 60°, and is 18.8 Å high. The sheet is free-standing, with no atom held, and its unstrained r²SCAN+rVV10 lattice constant is 3.304 Å. The clean slab was relaxed in each semilocal method, also from one random shake, which found nothing lower by over 0.02 eV.", "method": {"r²SCAN+rVV10": "Plane-wave PAW in the DFT code, with a cutoff of 510 eV (the middle of a smooth one), 2 × 2 k-points centred on Γ, Gaussian smearing of 0.01 eV extrapolated to zero, and a dipole correction. Spin is collinear, with a free moment. Each site and saddle is converged to 0.03 eV/Å on DFT's own forces, and each saddle's DFT curvature along its path is negative or nearly zero, unless a doubt says otherwise. Forces had an SCF tolerance of 1e-6 eV an atom, which is looser than the default. Each energy had the default, and the program's search for lower electronic states.", "rev-vdW-DF2": "Converged in the same way at its own lattice constant (-0.0%), with a cutoff of 420 eV. Its points began at r²SCAN+rVV10's, and it had no search of its own for other sites or paths.", "PBEsol": "Converged in the same way at its own lattice constant (-1.1%), with a cutoff of 420 eV. Its points began at r²SCAN+rVV10's, and it had no search of its own for other sites or paths.", "HSE06+D3(BJ)": "Single points on r²SCAN+rVV10's structures, at 420 eV, with the search for lower electronic states. D3 has its published weights, under which its coefficients can jump along a path, so the barriers are HSE06's without it. Only each route's highest saddle was repeated.", "search": "The learned potential PET-OMat-S v1.0.0, corrected to this case's 24 r²SCAN+rVV10 points, proposed the structures. From 7 unlike places it found 2 sites and traced 2 paths between sites. Exchange with the surface's atoms isn't covered. Every energy here is DFT's, but which sites a saddle joins, and the stability of each point in other directions, rest on that corrected potential.", "left_out": "The energies have no zero-point or thermal part, and no spin–orbit coupling. The cell is neutral, and the surface has no defects but those named."}, "known_errors": ["Against 87 measured barriers on flat faces, mostly of metals, r²SCAN+rVV10's median error is 26% (0.08 eV), more often too high than too low, which misses our mark of 20%. Between cases that share an adatom or a substrate and differ by over 0.1 eV, it has the right order in 169 of 186 pairs, with a mean error of 47% of the mean difference. The measurements have errors too, and those of different laboratories sometimes differ severalfold. Only 9 of them aren't on metals (Ge(001), Si(001), TiO2(110), graphene), and there the median error is 31% (0.09 eV), or 26% in PBEsol.", "Against 26 measured adsorption energies of metal atoms, nearly all on metals, r²SCAN+rVV10's median error is 26% (0.53 eV; always guessing the measured median gives 15%), and it binds too strongly in 21. That misses our mark of 10%.", "A harder search from other starts, begun on another potential, was made for 10 random cases of this sort. It changed 1 of 8 barriers by over 0.03 eV (+0.03 eV), and 1 more had a value in only one of the searches. Rearranged structures are only met by chance, and it met one over 0.1 eV below the usual search's lowest in none of those cases. In one its lowest site was 0.4 eV (15%) higher.", "In 5 random cases on sheets, a wider cell changed barriers by a mean of 0.01 eV (2% of their mean size) and at most 0.02 eV, and adsorption energies by a mean of 0.03 eV (1% of their mean size) and at most 0.08 eV. In 1 case the larger cell gave no barrier."], "meanings": "An adsorption energy is from the clean slab and the free atom, and is negative where the atom binds. A barrier for hopping is the highest saddle on the lowest route that was found from the adatom's lowest site to a copy of it, less that site's energy. A structure counts as rearranged, and not as a site, if an atom of the slab has left its place, or if the adatom lies over 2 Å below where it would touch the slab from above (by covalent radii).", "energies_eV": {"barrier for hopping, in the easiest direction": {"r²SCAN+rVV10": 0.216, "HSE06": 0.166}, "adsorption energy": {"r²SCAN+rVV10": -0.88, "HSE06+D3(BJ)": -0.798}}, "agreement_between_methods": ["The barrier for hopping spans 0.165 eV among these 4 methods, or 74% of their mean size.", "The adsorption energy spans 0.368 eV among these 4 methods, or 42% of their mean size.", "They agree on the sign of each energy that more than one of them gives."], "rates_per_second": {"about": "At 25, 100, 250 and 400 °C, for crossing one copy of that saddle from the site that its barrier counts from, by transition-state theory with no tunnelling or recrossing. Every method takes r²SCAN+rVV10's prefactors, which treat the adatom alone, on a held slab, as a quantum harmonic oscillator. The prefactors haven't been checked against measurements, and an error of 0.1 eV in a barrier changes a rate 49-fold at 25 °C and 5.6-fold at 400 °C.", "hopping, in the easiest direction": {"prefactor": "4.2e12, 4.2e12, 4.1e12, 4.1e12 (from vibrations of 3.5, 3.5 and 3.5 THz at the site, and 2.9 and 3.6 THz across the saddle)", "note": "The barrier is under 3 kT from 400 °C in HSE06. The motion is then no longer by separate hops, and the rate is only a scale.", "r²SCAN+rVV10": "9.4e8, 5.0e9, 3.4e10, 1.0e11", "rev-vdW-DF2": "3.5e9, 1.5e10, 7.3e10, 1.8e11", "PBEsol": "1.1e7, 1.4e8, 2.7e9, 1.4e10", "HSE06": "6.6e9, 2.4e10, 1.0e11, 2.4e11", "fastest_over_slowest": "6.2e2, 1.7e2, 39, 17"}}, "routes_in_r²SCAN+rVV10": {"barrier for hopping, in the easiest direction": "Routes of this height span the whole plane. On the corrected potential one of them has 2 moves, of 1.9 and 1.9 Å, and advances by (1.6, 2.9) Å."}, "sites_and_saddles_in_r²SCAN+rVV10": {"lowest site": {"place": "the site above Mo", "nearest_neighbours_A": "3 Se at 2.62, 1 Mo at 3.35", "height_over_the_clean_slab's_outermost_atom_A": 1.76, "most_displaced_atom_of_the_slab": "Se, by 0.08 Å", "adatom's_Bader_charge_e": 0.67, "adatom's_Hirshfeld_moment_muB": 5.25, "cell's_moment_muB": 5.0, "highest_filled_and_lowest_empty_level_at_the_sampled_k_points_from_the_vacuum_eV": {"r²SCAN+rVV10": [-3.89, -3.72], "HSE06+D3(BJ)": [-4.05, -3.45]}, "atoms_around_the_adatom_A": "Mn 0.00 0.00 0.00; Se -1.71 0.98 -1.72; Se 1.71 0.98 -1.72; Se 0.00 -1.97 -1.72; Mo 0.00 0.00 -3.35; Se 0.00 3.84 -1.75; Se -3.33 -1.93 -1.75; Se 3.33 -1.93 -1.75"}, "saddle of the hop": {"energy_over_the_lowest_site_eV": 0.216, "place": "0.8 Å from a hexagon's centre", "nearest_neighbours_A": "2 Se at 2.66", "height_over_the_clean_slab's_outermost_atom_A": 2.09, "most_displaced_atom_of_the_slab": "Se, by 0.04 Å", "adatom's_Bader_charge_e": 0.59, "adatom's_Hirshfeld_moment_muB": 5.33, "cell's_moment_muB": 5.0, "highest_filled_and_lowest_empty_level_at_the_sampled_k_points_from_the_vacuum_eV": {"r²SCAN+rVV10": [-3.89, -3.64], "HSE06+D3(BJ)": [-4.01, -3.46]}, "adatom's_rough_share_of_the_motion_along_the_path": 0.97, "atoms_around_the_adatom_A": "Mn 0.00 0.00 0.00; Se -0.90 -1.40 -2.07; Se 0.76 1.49 -2.07; Se 2.37 -1.37 -2.06; Se -2.58 1.49 -2.07; Mo -0.91 0.53 -3.73"}, "other site 1": {"energy_over_the_lowest_site_eV": 0.128, "place": "a hexagon's centre", "nearest_neighbours_A": "2 Se at 2.74, 1 Se at 2.75", "height_over_the_clean_slab's_outermost_atom_A": 2.0, "most_displaced_atom_of_the_slab": "Se, by 0.04 Å", "adatom's_Bader_charge_e": 0.64, "adatom's_Hirshfeld_moment_muB": 5.32, "cell's_moment_muB": 5.0, "highest_filled_and_lowest_empty_level_at_the_sampled_k_points_from_the_vacuum_eV": {"r²SCAN+rVV10": [-3.88, -3.64]}, "atoms_around_the_adatom_A": "Mn 0.00 0.00 0.00; Se -1.64 -0.96 -1.97; Se 0.02 1.90 -1.97; Se 1.66 -0.96 -1.96; Mo -1.63 0.95 -3.64; Mo 0.02 -1.91 -3.64; Mo 1.67 0.95 -3.64"}}, "clean_surface": {"band_edges_on_a_Γ_centred_3x3_mesh_from_the_vacuum_eV": {"r²SCAN+rVV10": [-5.58, -4.01], "HSE06+D3(BJ)": [-5.72, -3.81]}, "the_same_at_the_k_points_of_the_adatom's_runs,_which_can_miss_the_edges": {"r²SCAN+rVV10": [-5.69, -3.86], "HSE06+D3(BJ)": [-5.86, -3.64]}}, "free_atom": {"moment_muB": {"r²SCAN+rVV10": 5.0, "rev-vdW-DF2": 5.0, "PBEsol": 5.0, "HSE06+D3(BJ)": 5.0}}, "run_times": ["r²SCAN+rVV10 scan of a sheet's lattice constant in the DFT code (3 atoms): 17 s on 8 vCPUs (AMD EPYC).", "r²SCAN+rVV10 relaxation of a clean slab (48 atoms): 177 s on 16 vCPUs (AMD EPYC).", "search for sites and paths on the learned potential PET-OMat-S v1.0.0 (49 atoms): 33 s on 8 vCPUs (Intel Xeon).", "r²SCAN+rVV10 single points that steer the search in the DFT code, 5 runs (49 atoms): 14 to 27 s each on one H100.", "search for sites and paths on the learned potential PET-OMat-S v1.0.0, corrected to the DFT points so far, 3 runs (49 atoms): 57 to 122 s each on 8 vCPUs (AMD EPYC, Intel Xeon).", "r²SCAN+rVV10 points that settle a minimum, and its search for lower states, in the DFT code, 2 runs (49 atoms): 40 to 55 s each on one H100.", "r²SCAN+rVV10 points that settle a saddle, and its search for lower states, in the DFT code (49 atoms): 47 s on one H100.", "r²SCAN+rVV10 single point of a clean slab, with the search for lower states, in the DFT code (48 atoms): 438 s on 16 vCPUs (AMD EPYC 9755).", "r²SCAN+rVV10 states of a free atom in the DFT code (1 atoms): 39 s on 8 vCPUs (AMD EPYC).", "r²SCAN+rVV10 single point of a clean slab, for its band edges, in the DFT code (48 atoms): 9 s on one H200.", "r²SCAN+rVV10 single points for the adatom's vibrations in the DFT code, 2 runs (49 atoms): 23 to 25 s each on one H100.", "rev-vdW-DF2 scan of a sheet's lattice constant in the DFT code (3 atoms): 22 s on 8 vCPUs (AMD EPYC).", "rev-vdW-DF2 relaxation of a clean slab, 2 runs (48 atoms): 13 to 74 s each on 16 vCPUs (AMD EPYC).", "rev-vdW-DF2 single point of a clean slab, with the search for lower states, in the DFT code (48 atoms): 49 s on 16 vCPUs (AMD EPYC).", "rev-vdW-DF2 states of a free atom in the DFT code (1 atoms): 22 s on 8 vCPUs (AMD EPYC).", "rev-vdW-DF2 points that settle a minimum, and its search for lower states, in the DFT code, 2 runs (49 atoms): 25 to 87 s each on one H100.", "rev-vdW-DF2 points that settle a saddle, and its search for lower states, in the DFT code (49 atoms): 50 s on one H100.", "PBEsol scan of a sheet's lattice constant in the DFT code (3 atoms): 14 s on 8 vCPUs (AMD EPYC).", "PBEsol relaxation of a clean slab, 2 runs (48 atoms): 9 to 67 s each on 16 vCPUs (AMD EPYC).", "PBEsol single point of a clean slab, with the search for lower states, in the DFT code (48 atoms): 39 s on 16 vCPUs (AMD EPYC).", "PBEsol states of a free atom in the DFT code (1 atoms): 10 s on 8 vCPUs (AMD EPYC).", "PBEsol points that settle a minimum, and its search for lower states, in the DFT code, 2 runs (49 atoms): 23 to 90 s each on one H100.", "PBEsol points that settle a saddle, and its search for lower states, in the DFT code (49 atoms): 64 s on one H100.", "HSE06+D3(BJ) single point of a clean slab, with the search for lower states, in the DFT code (48 atoms): 41 s on one H200.", "HSE06+D3(BJ) states of a free atom in the DFT code (1 atoms): 39 s on 8 vCPUs (Intel Xeon).", "HSE06+D3(BJ) single point of a clean slab, for its band edges, in the DFT code (48 atoms): 15 s on one H200.", "HSE06+D3(BJ) single points, with the search for lower states, in the DFT code (49 atoms): 78 s on one H100."]}